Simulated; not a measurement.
{"material": "amorphous SiO₂/largely crystalline HfO₂ with an oxide layer of Ga, at 10.9×10¹⁴ cations/cm²", "family": "thinner and thicker dipole layers between amorphous silica and largely crystalline hafnia", "design": {"dopant": "Ga", "codopant": null, "share": 50, "cations": 12}, "added_cations_1e14_per_cm2": {"Ga": 10.88}, "method": "Learned potentials made this structure. NEP89 quenched the two films, and PET-MAD relaxed them, and then, with every mass set to 25 u, melted the middle of the stack at 5000 K, held it at 3200 K for 4.5 ps, cooled it to 1400 K in 9 ps and then to 100 K, and relaxed it. r²SCAN at 500 eV (PAW, Γ point, dipole correction) then relaxed it for up to 12 steps, towards 0.12 eV/Å. Atoms tagged 0 stayed where the potentials put them, and those tagged 2 moved as one body. The undoped stacks' and crystalline oxides' values were calculated beforehand in the DFT code, with the same PAW files. A threshold shift is the vacuum step of a blank, which is the same stack with a layer of HfO₂, less this stack's. The blank's layer has as many cations as this one. What HSE06 adds to the blank is taken from a blank with eight. No cell was tested for whether bonds still join the silica to the hafnia.", "check_against_measurements": "At this dose the method failed its check. With La, Al and Y, mean shifts from the blank were 0.37 V off, where predicting no shift gives 0.29, though the three came out in the measured order. From the stack with no layer, which wasn't the check's zero, they were 0.20 V off. The measured values were interpolated or scaled from other doses, and the other elements and quantities are unchecked at this one. No measured shift was compared for Ga.", "limits": "There is no silicon channel, gate metal or fixed charge, and the layer was put at the interface by hand. The potentials have no explicit long-range electrostatics. PET-MAD's energies favour large dipoles more than r²SCAN's do, so it probably exaggerates differences between layers. The slab's free faces can set its gap. The melt's height is fixed by an assumed volume for each oxide, which the added thickness mostly repeats.", "note": "This is one small glass. Its step scatters from glass to glass by 0.6 to 1.2 V, depending on the layer, so only the mean of many is a prediction. A state's shares are as the DFT code divides it among the atoms, and another division would give other shares.", "zero_of_the_shifts": "The blank only adds HfO₂ to HfO₂, which should shift nothing, yet its vacuum step lies 0.41 ± 0.05 V from that of the stack with no layer, for an unknown cause. So the zero of these shifts is unsure by about that much, and those from the blank were mostly more negative than the measured ones.", "threshold_shift_of_all_cells_V": {"mean": 0.132, "standard_error": 0.076, "cells": 128, "mean_from_the_stack_with_no_layer": 0.542}, "r2SCAN": {"vacuum_step_hafnia_less_silica_eV": -2.69, "slab_gap_eV": 3.468, "highest_filled_state_shares": {"Si": 0.0, "O": 0.95, "Hf": 0.02, "Ga": 0.03}, "lowest_empty_state_shares": {"Si": 0.0, "O": 0.43, "Hf": 0.51, "Ga": 0.06}, "threshold_shift_V": 1.186, "largest_force_left_eV_per_angstrom": 0.089, "dopants": {"Ga": {"effective_coordination_number": 4.18, "oxygen_bond_angstrom": 1.883, "share_of_its_oxygens_on_Si": 0.31, "share_of_its_oxygens_on_Hf": 0.63}}, "Si_O_Si_bridges": 42, "oxygens_on_one_Si": 12, "O_O_bonds": 0}, "structure_from_the_learned_potentials": {"cell_angstrom": [10.5, 10.5, 30.0], "elements": "Si O Si O O O O O O Si O O Si O O O Si O O O Si O O O Si O O O O O Si O Si Si Si Si Si Si O O O O O Si Si O O O Si O O Si O Si Si O O Si O Si O O O O Si O O O O O Si O O Hf O O O O O O O O Hf Hf O Hf O O Hf O O O O O O O O O Hf Hf Hf Hf Hf Hf Hf O Hf O O O O O Hf Hf Hf Hf O O O Hf O O O Hf O O O Hf O O O O O Hf Hf O O O O Hf O Hf O O O O Ga O Ga Ga Ga O O O O O O Ga Ga O Ga Ga O O Ga O Ga O Ga O O O Ga O", "tags": "001010011000010001111111000001010000111000110110110101100110010001101110211221221112112121212112221212111221111211212211222211222212122112121221111111111111111111111111111111", "positions_angstrom": [[4.132, 8.754, 6.091], [2.688, 8.373, 5.39], [9.957, 2.704, 14.483], [7.721, 10.191, 6.453], [2.417, 7.934, 15.425], [3.812, 10.216, 6.699], [1.936, 1.716, 6.21], [3.697, 3.132, 10.21], [5.394, 9.339, 10.864], [5.612, 3.394, 6.803], [0.353, 2.418, 8.3], [10.269, 0.332, 6.806], [8.254, 7.881, 8.627], [9.471, 2.878, 10.483], [8.756, 3.938, 8.062], [3.432, 5.638, 8.51], [9.342, 2.672, 8.893], [1.361, 1.904, 10.726], [1.011, 6.762, 12.665], [5.833, 1.614, 10.379], [4.291, 8.176, 11.266], [5.921, 4.318, 10.868], [5.192, 1.502, 17.519], [1.459, 6.192, 10.088], [0.407, 1.832, 6.761], [3.043, 1.366, 8.479], [9.001, 9.326, 8.61], [4.945, 4.82, 6.38], [0.233, 7.231, 5.711], [8.919, 8.157, 12.408], [9.237, 6.753, 6.149], [3.368, 7.973, 9.949], [8.638, 3.799, 6.435], [2.546, 6.866, 9.134], [3.883, 5.871, 6.955], [1.753, 7.31, 6.237], [0.668, 5.787, 11.422], [5.271, 0.104, 14.271], [3.495, 0.593, 10.911], [9.83, 2.774, 5.934], [2.514, 5.866, 6.059], [5.71, 3.415, 8.408], [0.721, 3.619, 15.078], [0.258, 2.803, 11.504], [7.04, 8.724, 6.233], [5.384, 4.83, 13.426], [10.296, 2.227, 12.945], [8.46, 1.379, 8.415], [5.313, 3.133, 9.962], [1.77, 4.869, 17.063], [4.424, 7.41, 6.979], [8.409, 6.914, 11.491], [5.634, 8.903, 5.429], [5.841, 5.464, 12.023], [6.245, 2.067, 16.38], [9.16, 6.843, 7.772], [8.917, 5.226, 5.722], [2.818, 1.772, 10.043], [7.815, 7.453, 10.09], [3.354, 1.25, 6.911], [6.888, 8.104, 7.755], [0.935, 4.244, 11.784], [7.098, 3.296, 6.138], [4.581, 2.198, 6.399], [8.854, 0.055, 7.565], [3.768, 3.188, 15.669], [5.372, 0.602, 12.758], [1.863, 7.658, 7.856], [7.318, 6.056, 12.272], [4.925, 6.719, 11.572], [5.078, 0.405, 11.195], [8.114, 7.74, 5.487], [9.18, 1.568, 24.556], [6.919, 1.707, 19.199], [8.334, 7.01, 18.958], [6.371, 1.565, 24.606], [9.181, 5.07, 24.554], [8.103, 8.512, 20.982], [1.441, 3.316, 22.795], [3.936, 8.566, 24.557], [5.831, 6.291, 19.597], [0.253, 5.026, 20.784], [4.224, 6.935, 20.434], [10.475, 10.314, 24.183], [8.071, 1.592, 20.964], [4.166, 3.147, 20.461], [3.931, 1.572, 24.552], [2.677, 5.463, 14.45], [7.809, 1.567, 23.083], [8.286, 3.214, 19.076], [3.972, 6.815, 22.598], [5.325, 1.343, 20.442], [9.187, 8.568, 24.557], [5.824, 3.606, 19.418], [10.182, 0.548, 18.524], [3.928, 5.07, 24.558], [6.37, 5.066, 24.608], [3.966, 3.323, 22.598], [4.388, 4.945, 15.098], [5.225, 6.816, 24.183], [8.603, 7.205, 16.812], [2.56, 5.068, 23.081], [9.643, 3.277, 20.543], [9.612, 6.839, 20.527], [7.288, 5.025, 19.044], [6.691, 3.317, 22.794], [10.478, 6.817, 24.179], [0.153, 1.483, 20.767], [5.874, 9.129, 14.526], [2.911, 3.208, 18.973], [0.444, 3.328, 18.921], [9.217, 3.315, 22.6], [1.641, 4.978, 19.132], [1.481, 1.564, 19.131], [7.808, 5.067, 23.083], [4.063, 10.297, 20.517], [9.22, 10.315, 22.599], [1.122, 5.067, 24.605], [4.68, 6.636, 16.307], [9.312, 10.378, 20.416], [1.121, 1.566, 24.61], [6.378, 8.568, 24.609], [6.695, 10.316, 22.791], [5.221, 3.317, 24.181], [4.428, 9.2, 17.082], [6.971, 8.285, 17.406], [6.696, 6.818, 22.797], [5.228, 10.315, 24.182], [1.444, 10.317, 22.795], [3.971, 10.313, 22.6], [0.083, 8.755, 20.419], [9.221, 6.818, 22.597], [1.662, 8.809, 17.602], [2.564, 8.568, 23.083], [2.557, 1.567, 23.084], [2.799, 1.566, 20.974], [3.152, 5.086, 20.79], [1.447, 6.818, 22.789], [0.497, 6.692, 18.983], [10.471, 3.315, 24.183], [2.025, 1.436, 17.033], [7.813, 8.567, 23.084], [1.128, 8.565, 24.606], [2.786, 8.545, 20.856], [10.396, 6.859, 15.606], [6.104, 1.259, 15.025], [10.497, 8.14, 13.177], [8.708, 3.728, 14.455], [1.513, 8.265, 19.332], [5.75, 8.165, 16.05], [3.654, 0.412, 17.051], [3.699, 0.106, 14.853], [9.602, 5.917, 11.08], [5.308, 8.754, 20.13], [0.833, 9.396, 14.155], [8.383, 5.187, 17.285], [3.001, 0.119, 18.904], [7.731, 4.718, 15.569], [2.748, 9.151, 14.082], [7.634, 1.552, 17.145], [2.101, 3.108, 16.294], [1.145, 5.514, 15.362], [7.651, 10.276, 19.181], [7.404, 6.559, 15.364], [0.696, 8.616, 15.994], [3.417, 8.694, 12.512], [6.993, 8.478, 19.335], [3.057, 6.871, 18.784], [3.274, 7.74, 17.077], [9.463, 9.171, 16.495], [6.277, 3.702, 16.166], [9.843, 1.413, 15.425], [9.267, 0.526, 16.89], [8.178, 5.125, 20.874]]}, "structure_after_r2SCAN": {"cell_angstrom": [10.5, 10.5, 30.0], "elements": "Si O Si O O O O O O Si O O Si O O O Si O O O Si O O O Si O O O O O Si O Si Si Si Si Si Si O O O O O Si Si O O O Si O O Si O Si Si O O Si O Si O O O O Si O O O O O Si O O Hf O O O O O O O O Hf Hf O Hf O O Hf O O O O O O O O O Hf Hf Hf Hf Hf Hf Hf O Hf O O O O O Hf Hf Hf Hf O O O Hf O O O Hf O O O Hf O O O O O Hf Hf O O O O Hf O Hf O O O O Ga O Ga Ga Ga O O O O O O Ga Ga O Ga Ga O O Ga O Ga O Ga O O O Ga O", "tags": "001010011000010001111111000001010000111000110110110101100110010001101110211221221112112121212112221212111221111211212211222211222212122112121221111111111111111111111111111111", "positions_angstrom": [[4.132, 8.754, 6.091], [2.688, 8.373, 5.39], [10.169, 2.615, 14.429], [7.721, 10.191, 6.453], [2.67, 7.764, 15.34], [3.812, 10.216, 6.699], [1.936, 1.716, 6.21], [3.81, 3.05, 10.279], [5.517, 9.243, 10.749], [5.612, 3.394, 6.803], [0.353, 2.418, 8.3], [10.269, 0.332, 6.806], [8.254, 7.881, 8.627], [9.522, 2.836, 10.488], [8.756, 3.938, 8.062], [3.432, 5.638, 8.51], [9.342, 2.672, 8.893], [1.445, 1.814, 10.698], [1.081, 6.608, 12.74], [5.934, 1.53, 10.31], [4.43, 8.074, 11.172], [6.111, 4.213, 10.844], [5.489, 1.366, 17.418], [1.474, 6.223, 10.116], [0.407, 1.832, 6.761], [3.043, 1.366, 8.479], [9.001, 9.326, 8.61], [4.945, 4.82, 6.38], [0.233, 7.231, 5.711], [9.084, 8.153, 12.378], [9.237, 6.753, 6.149], [3.414, 7.955, 9.924], [8.638, 3.799, 6.435], [2.546, 6.866, 9.134], [3.883, 5.871, 6.955], [1.753, 7.31, 6.237], [0.73, 5.712, 11.432], [5.534, -0.058, 14.184], [3.61, 0.501, 10.884], [9.83, 2.774, 5.934], [2.514, 5.866, 6.059], [5.71, 3.415, 8.408], [0.939, 3.528, 15.013], [0.347, 2.726, 11.45], [7.04, 8.724, 6.233], [5.584, 4.746, 13.36], [10.455, 2.124, 12.898], [8.46, 1.379, 8.415], [5.411, 3.062, 9.956], [2.119, 4.747, 16.951], [4.424, 7.41, 6.979], [8.511, 6.913, 11.488], [5.634, 8.903, 5.429], [5.991, 5.397, 11.949], [6.525, 1.925, 16.267], [9.16, 6.843, 7.772], [8.917, 5.226, 5.722], [2.917, 1.706, 10.055], [7.887, 7.44, 10.104], [3.354, 1.25, 6.911], [6.888, 8.104, 7.755], [1.033, 4.166, 11.716], [7.098, 3.296, 6.138], [4.581, 2.198, 6.399], [8.854, 0.055, 7.565], [4.008, 2.982, 15.52], [5.552, 0.46, 12.676], [1.863, 7.658, 7.856], [7.411, 6.08, 12.281], [5.043, 6.595, 11.416], [5.202, 0.301, 11.116], [8.114, 7.74, 5.487], [9.593, 1.462, 24.462], [7.274, 1.602, 19.094], [8.693, 6.894, 18.876], [6.784, 1.46, 24.512], [9.594, 4.964, 24.459], [8.472, 8.406, 20.888], [1.854, 3.211, 22.7], [4.35, 8.461, 24.463], [6.185, 6.173, 19.55], [0.626, 4.912, 20.672], [4.57, 6.822, 20.34], [10.888, 10.209, 24.088], [8.446, 1.488, 20.866], [4.523, 3.033, 20.357], [4.344, 1.467, 24.458], [2.932, 5.309, 14.318], [8.222, 1.462, 22.989], [8.645, 3.109, 18.979], [4.385, 6.71, 22.503], [5.686, 1.228, 20.327], [9.6, 8.463, 24.462], [6.174, 3.49, 19.314], [10.5, 0.452, 18.444], [4.341, 4.964, 24.463], [6.783, 4.96, 24.513], [4.379, 3.218, 22.503], [4.607, 4.773, 15.025], [5.638, 6.711, 24.088], [8.888, 7.101, 16.746], [2.973, 4.962, 22.987], [10.012, 3.161, 20.436], [9.983, 6.726, 20.423], [7.623, 4.906, 18.971], [7.104, 3.212, 22.699], [10.891, 6.711, 24.084], [0.529, 1.371, 20.678], [6.135, 8.966, 14.418], [3.266, 3.094, 18.884], [0.798, 3.214, 18.813], [9.63, 3.21, 22.505], [2.0, 4.862, 19.011], [1.836, 1.454, 19.027], [8.221, 4.962, 22.988], [4.422, 10.192, 20.412], [9.633, 10.21, 22.504], [1.535, 4.962, 24.51], [4.956, 6.468, 16.22], [9.68, 10.27, 20.313], [1.534, 1.46, 24.516], [6.79, 8.463, 24.514], [7.108, 10.21, 22.696], [5.634, 3.212, 24.086], [4.744, 9.049, 16.97], [7.254, 8.162, 17.342], [7.109, 6.713, 22.702], [5.641, 10.21, 24.087], [1.858, 10.212, 22.7], [4.384, 10.208, 22.506], [0.452, 8.647, 20.325], [9.634, 6.713, 22.502], [1.984, 8.707, 17.51], [2.977, 8.462, 22.989], [2.97, 1.462, 22.989], [3.176, 1.456, 20.883], [3.52, 4.972, 20.705], [1.86, 6.713, 22.694], [0.851, 6.585, 18.883], [10.884, 3.21, 24.089], [2.32, 1.304, 16.951], [8.226, 8.462, 22.99], [1.541, 8.46, 24.512], [3.15, 8.44, 20.779], [10.664, 6.73, 15.605], [6.406, 1.078, 14.932], [10.673, 8.1, 13.12], [8.926, 3.638, 14.398], [1.879, 8.158, 19.235], [6.077, 7.964, 15.929], [3.966, 0.265, 16.931], [3.97, -0.042, 14.804], [9.665, 5.863, 11.111], [5.663, 8.644, 20.047], [1.073, 9.286, 14.127], [8.59, 5.082, 17.177], [3.34, -0.007, 18.811], [7.922, 4.644, 15.464], [2.984, 9.029, 14.036], [7.926, 1.45, 17.049], [2.345, 2.958, 16.152], [1.424, 5.42, 15.25], [8.003, 10.168, 19.089], [7.647, 6.507, 15.296], [0.977, 8.481, 15.945], [3.636, 8.557, 12.478], [7.34, 8.377, 19.245], [3.395, 6.761, 18.697], [3.586, 7.608, 16.962], [9.752, 9.062, 16.455], [6.517, 3.557, 16.043], [10.116, 1.321, 15.369], [9.56, 0.414, 16.819], [8.556, 5.014, 20.789]]}, "run_times": ["melt and quench of 2 cells with the learned potential PET-MAD, 64 runs (174 atoms): 2,351 to 6,699 s each on 4 vCPUs (AMD EPYC, Intel Xeon).", "r²SCAN relaxation, 128 runs (174 atoms): 99 to 1,350 s each on 16 vCPUs (AMD EPYC, Intel Xeon).", "HSE06 single point, 4 runs (174 atoms): 418 to 975 s each on 16 vCPUs (AMD EPYC, Intel Xeon)."]}